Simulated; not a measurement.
{"formula": "C7H10BrNO4S", "space_group": "P-1", "property": "effective masses", "method": {"name": "r²SCAN+rVV10 without spin–orbit coupling or phonons, as the bare bands' conductivity masses, averaged over each edge's carriers at 300 K", "program": "The DFT code and BoltzTraP2 26.3.1"}, "notes": ["A carrier's mass is the harmonic mean over directions.", "The distance to the next band is the least at one k-point, among the states within 0.1 eV of the edge.", "A density-of-states mass gives the effective density of states at 300 K, and can lie under the conductivity mass where a band isn't parabolic.", "Values are capped at 50 mₑ. A heavier mass is only rough, and the interpolation's noise can make it far too light.", "Coordinates of k are in the reciprocal axes of the conventional cell.", "The remaining notes are on the crystal's structure and ground state.", "In a crystal of molecules, the gap in r²SCAN+rVV10 was typically 35 to 45% narrower than by G₀W₀ in our tests."], "structure": {"cell": {"a": 4.88, "b": 6.317, "c": 16.179, "alpha": 97.51, "beta": 94.95, "gamma": 100.74}, "sites": [["C", "2i", 0.0244, 0.1188, 0.362], ["C", "2i", 0.0523, 0.9145, 0.3224], ["C", "2i", 0.1146, 0.166, 0.7537], ["C", "2i", 0.1604, 0.7629, 0.6707], ["C", "2i", 0.2502, 0.7864, 0.3579], ["C", "2i", 0.295, 0.046, 0.7874], ["C", "2i", 0.3229, 0.8457, 0.747], ["H", "2i", 0.0966, 0.3223, 0.7874], ["H", "2i", 0.1774, 0.6071, 0.637], ["H", "2i", 0.1893, 0.739, 0.4175], ["H", "2i", 0.2491, 0.5814, 0.9636], ["H", "2i", 0.2527, 0.64, 0.3143], ["H", "2i", 0.3229, 0.1558, 0.9146], ["H", "2i", 0.4665, 0.7546, 0.774], ["H", "2i", 0.4629, 0.884, 0.3714], ["H", "2i", 0.4127, 0.9658, 0.1131], ["H", "2i", 0.421, 0.7135, 0.1333], ["O", "2i", 0.1243, 0.0808, 0.0937], ["O", "2i", 0.2202, 0.7144, 0.9392], ["O", "2i", 0.2232, 0.3501, 0.9995], ["O", "2i", 0.2185, 0.4688, 0.1477], ["N", "2i", 0.4544, 0.1343, 0.8688], ["S", "2i", 0.1064, 0.2974, 0.0769], ["Br", "2i", 0.2536, 0.2452, 0.464]], "relaxed_in": "r²SCAN+rVV10", "starting_structure": "a measured one from the Crystallography Open Database"}, "values": {"electron_mass_mₑ": 4.0, "electron_masses_by_direction_mₑ": {"at 12° from the normal to the ac plane": 2.4, "at 8° from a": 3.1, "normal to the ab plane": "over 50"}, "electron_density_of_states_mass_mₑ": 3.5, "effective_density_of_conduction_states_at_300_K_per_cm3": 1.6e+20, "conduction_bottom_at": "zone-boundary point k = (0, 0.5, −0.5)", "distance_to_the_next_conduction_band_eV": 0.06, "hole_mass_mₑ": 5.7, "hole_masses_by_direction_mₑ": {"at 5° from a": 2.5, "at 8° from the normal to the ac plane": 12, "at 8° from c": 28}, "hole_density_of_states_mass_mₑ": 5.0, "effective_density_of_valence_states_at_300_K_per_cm3": 2.8e+20, "valence_top_at": "zone-boundary point k = (0.5, −0.5, 0)", "distance_to_the_next_valence_band_eV": 0.0}, "ground_state": {"method": "r²SCAN+rVV10", "program": "dft", "energy_above_hull_meV_per_atom": 186, "magnetic_order": "none"}, "notes_on_the_results": {"notes": ["Electrons, whose edge lies at the zone-boundary point k = (0, 0.5, −0.5): 2.36 mₑ at 12° from the normal to the ac plane, 3.08 at 8° from a and 240 normal to the ab plane, with a harmonic mean of 3.99. Their density-of-states mass, with all bands and valleys, is 3.51 mₑ. At the edge's own wavevector, the next band lies 0.10 eV higher. Among the states within 0.1 eV of the edge, that vertical distance falls to about 0.06 eV.", "The remaining notes are on the crystal's structure and ground state.", "Its volume ends 5% smaller than in the measured structure from which it began. The calculation leaves out thermal and zero-point expansion."], "on_the_method": {"known_error": "We have no test on crystals of molecules or on bands as narrow as its electrons' and holes', whose masses depend strongly on the functional, and whose real carriers often hop as small polarons."}}, "run_times": {"this_property": ["r²SCAN+rVV10 single point with band energies, 4 runs (48 atoms, 24 k-points): from 30 s (bands at 296 k-points) to 58 s (bands at 320 k-points) on 16 vCPUs (Intel Xeon), summing to 3.0 min.", "BoltzTraP2, band interpolation and Boltzmann transport (48 atoms, 6 bands, 324 irreducible k-points): 3 s on 4 vCPUs (Intel Xeon).", "Together these used 49 vCPU-minutes."]}}